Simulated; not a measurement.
{"formula": "La4RhTe2Se", "space_group": "P2/m", "property": "orbital make-up of the electronic states", "method": {"name": "r²SCAN+rVV10, with Löwdin's projections of the states", "program": "our DFT code", "known_error": "In our tests on 61 crystals, our DFT code and VASP agreed within 0.05 eV on a centre and 1 point on a share nine times in ten, but another choice of orbitals often changes a share by 10 to 60% of itself, and typically moves a centre by 0.1 eV, or by 0.3 for an early metal's d and 0.7 for a metal's p."}, "notes": ["Our DFT code projects the states on free atoms' orbitals, made orthogonal by Löwdin's method, and our own script averages over energy, so counts and shares are approximate.", "A shell's centre is the mean energy of the middle 80% of its filled states, over all its element's atoms, and its marks are the means around their 10% and 90% points. Its count includes its share of the bonds, so a formally empty shell has one too.", "Energies are from the Fermi level, and states are counted down to −12 eV, or −17 for La 5d, Te 5s, Te 5p and Se 4p. A shell may have gaps between its marks, so its centre is a mean and needn't be a level. Weight in a distant band can pull a mark far out, and the centre too.", "Densities of states are of both spins, and are converged to about 5%, except beside narrow peaks and in dips. Those at the Fermi level are averaged over about 0.1 eV, so beside a steep edge they take in its tail.", "The rest of the states lies in shells that aren't named, such as most elements' outer s, or in no orbital, as between the atoms. Most metals' empty p shells aren't projected on, so their neighbours' counts and shares take in part of that weight.", "The d shell of La is wide enough to take in part of the neighbours' states, so its weight in the filled states and at the Fermi level can be too high.", "The f shell of La is empty in the free atom, so its count is mixed in from other states, and its weight in the filled states and at the Fermi level depends much on the projection.", "These states are calculated without spin–orbit coupling, which would split Se 4p and Te 5p."], "values": {"filled_shells": {"La 5d": {"electrons_per_atom": 2.1, "centre_eV": -2.63, "lower_mark_eV": null, "upper_mark_eV": -0.2}, "La 4f": {"electrons_per_atom": 0.2, "centre_eV": -2.27, "lower_mark_eV": -4.0, "upper_mark_eV": -0.2}, "Rh 4d": {"electrons_per_atom": 8.3, "centre_eV": -2.44, "lower_mark_eV": -3.1, "upper_mark_eV": -2.1}, "Te 5s": {"electrons_per_atom": 1.6, "centre_eV": -11.79, "lower_mark_eV": -12.0, "upper_mark_eV": -11.6}, "Te 5p": {"electrons_per_atom": 4.4, "centre_eV": -3.51, "lower_mark_eV": -4.5, "upper_mark_eV": -2.3}, "Se 4p": {"electrons_per_atom": 4.5, "centre_eV": -4.23, "lower_mark_eV": -4.8, "upper_mark_eV": -3.3}}, "states_at_the_fermi_level_per_eV_per_atom": 0.72, "mean_states_per_eV_per_atom_in_ranges_from_the_fermi_level": {"−1.5 to 0 eV": 0.26, "−0.3 to 0 eV": 0.85, "0 to 0.3 eV": 0.65, "0 to 1.5 eV": 0.85}, "shares_at_the_fermi_level_percent": {"La 5d": 71, "La 4f": 7, "Rh 4d": 5, "Te 5p": 3, "Se 4p": 1, "the rest": 13}, "states_at_the_fermi_level_per_eV_per_atom_of_its_element": {"La 5d": 1.02, "La 4f": 0.1, "Rh 4d": 0.26, "Te 5s": 0.008, "Te 5p": 0.087, "Se 4p": 0.059}}, "structure": {"cell": {"a": 7.735, "b": 4.297, "c": 7.877, "beta": 109.63}, "sites": [["La", "2m", 0.256, 0, 0.769], ["La", "2n", 0.2162, 0.5, 0.2071], ["Rh", "1a", 0, 0, 0], ["Te", "1f", 0, 0.5, 0.5], ["Te", "1g", 0.5, 0, 0.5], ["Se", "1e", 0.5, 0.5, 0]], "relaxed_in": "r²SCAN+rVV10", "starting_structure": "a calculated one from the Alexandria database"}, "ground_state": {"method": "r²SCAN+rVV10", "program": "our DFT code", "energy_above_hull_meV_per_atom": 33, "magnetic_order": "none"}, "notes_on_the_results": {"notes": ["Part of La 5d lies far down, among the s bands, which pull its lower mark down to −6.8 eV, so that isn't given as a value.", "Within 1.5 eV of the Fermi level the density of states, per eV and atom and averaged over about 0.1 eV, is highest (2.32) at the upper end of that range. Unaveraged, it is under 0.002, as in a gap or a very light band, from about −1.28 to −0.93 eV."]}, "run_times": {"this_property": ["Our DFT code, r²SCAN+rVV10 single point with density of states (8 atoms, 200 k-points, 1,215-point k-mesh for the density of states): 45 s on 16 vCPUs (AMD EPYC)."]}}